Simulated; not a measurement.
{"formula": "YZnInS3", "space_group": "Cmcm", "property": "orbital make-up of the electronic states", "method": {"name": "r²SCAN, with Löwdin's projections of the states", "program": "our DFT code", "known_error": "In our tests on 61 crystals, our DFT code and VASP agreed within 0.05 eV on a centre and 1 point on a share nine times in ten, but another choice of orbitals often changes a share by 10 to 60% of itself, and typically moves a centre by 0.1 eV, or by 0.3 for an early metal's d and 0.7 for a metal's p."}, "notes": ["Our DFT code projects the states on free atoms' orbitals, made orthogonal by Löwdin's method, and our own script averages over energy, so counts and shares are approximate.", "A shell's centre is the mean energy of the middle 80% of its filled states, over all its element's atoms, and its marks are the means around their 10% and 90% points. Its count includes its share of the bonds, so a formally empty shell has one too.", "In our tests against measurement (in arXiv:1505.05245 and arXiv:2007.11150), r²SCAN put the d states of Zn and Cd 1.6 to 3.2 eV too high.", "Energies are from the valence-band top, and states are counted down to −17 eV. A shell may have gaps between its marks, so its centre is a mean and needn't be a level. Weight in a distant band can pull a mark far out, and the centre too.", "The shares of the highest filled and the lowest empty state are means over any states that are degenerate with them. Those within 0.3 eV can differ, since a flatter band nearby can outweigh that state.", "The rest of the states lies in shells that aren't named, such as most elements' outer s, or in no orbital, as between the atoms. Most metals' empty p shells aren't projected on, so their neighbours' counts and shares take in part of that weight.", "The d shell of Y is wide enough to take in part of the neighbours' states, so its weight in the filled states can be too high.", "These states are calculated without spin–orbit coupling, which would split In 5p.", "The remaining notes are on the crystal's structure and ground state.", "The gap in r²SCAN is typically 20 to 30% too narrow, by our tests."], "structure": {"cell": {"a": 3.947, "b": 14.125, "c": 10.552}, "sites": [["Y", "4a", 0, 0, 0], ["Zn", "4c", 0, 0.4625, 0.25], ["In", "4c", 0, 0.7491, 0.25], ["S", "4c", 0, 0.0611, 0.25], ["S", "8f", 0, 0.3751, 0.0658]], "relaxed_in": "r²SCAN", "starting_structure": "a calculated one from the Open Quantum Materials Database"}, "values": {"filled_shells": {"Y 4d": {"electrons_per_atom": 1.8, "centre_eV": null, "lower_mark_eV": null, "upper_mark_eV": -1.6}, "Zn 3d": {"electrons_per_atom": 10.0, "centre_eV": -7.01, "lower_mark_eV": -7.2, "upper_mark_eV": -6.5}, "In 5s": {"electrons_per_atom": 1.9, "centre_eV": -2.86, "lower_mark_eV": -5.1, "upper_mark_eV": -0.7}, "In 5p": {"electrons_per_atom": 0.8, "centre_eV": null, "lower_mark_eV": null, "upper_mark_eV": -1.9}, "S 3p": {"electrons_per_atom": 4.9, "centre_eV": -2.68, "lower_mark_eV": -4.9, "upper_mark_eV": -1.3}}, "shares_within_0.3_eV_of_the_valence_band_top_percent": {"S 3p": 65, "In 5s": 28, "Y 4d": 1, "Zn 3d": 1, "In 5p": 1, "the rest": 3}, "shares_within_0.3_eV_of_the_conduction_band_bottom_percent": {"Y 4d": 43, "In 5p": 32, "S 3p": 9, "the rest": 15}, "shares_of_the_highest_filled_state_percent": {"S 3p": 66, "In 5s": 30, "Zn 3d": 1, "the rest": 3}, "shares_of_the_lowest_empty_state_percent": {"In 5p": 45, "Y 4d": 33, "S 3p": 9, "the rest": 13}}, "ground_state": {"method": "r²SCAN", "program": "our DFT code", "energy_above_hull_meV_per_atom": 96, "magnetic_order": "none"}, "notes_on_the_results": {"notes": ["Part of Y 4d lies far down, among the s bands, which pull its lower mark down to −12.4 eV, and can pull its centre too, which comes out at −4.14 eV, so neither is given as a value.", "Part of In 5p lies far down, among the s bands, which pull its lower mark down to −12.7 eV, and can pull its centre too, which comes out at −4.79 eV, so neither is given as a value."]}, "run_times": {"this_property": ["Our DFT code, r²SCAN single point with density of states (12 atoms, 147 k-points, 1,350-point k-mesh for the density of states): 28 s on 16 vCPUs (AMD EPYC)."]}}